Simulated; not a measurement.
{"material": "amorphous SiO₂/largely crystalline HfO₂ with an oxide layer of 50% In and 50% Mo", "family": "dipole layers between amorphous silica and largely crystalline hafnia", "design": {"dopant": "Mo", "codopant": "In", "share": 50}, "added_cations_1e14_per_cm2": {"In": 3.63, "Mo": 3.63}, "method": "Learned potentials made this structure. NEP89 quenched the two films, and PET-MAD relaxed them, and then, with every mass set to 25 u, melted the middle of the stack at 5000 K, held it at 3200 K for 4.5 ps, cooled it to 1400 K in 9 ps and then to 100 K, and relaxed it. r²SCAN at 500 eV (PAW, Γ point, dipole correction) then relaxed it for up to 12 steps, towards 0.12 eV/Å. Atoms tagged 0 stayed where the potentials put them, and those tagged 2 moved as one body. The undoped stacks' and crystalline oxides' values were calculated beforehand in the DFT code, with the same PAW files. A threshold shift is the vacuum step of a blank, which is the same stack with a layer of HfO₂, less this stack's.", "check_against_measurements": "This method missed its check: for six elements, differences between mean shifts were 0.32 V off, where 0.25 was allowed and predicting no change gives 0.44. That supports a large change's direction, and not its size. The other quantities are unchecked. No measured shift was compared for In. No measured shift was compared for Mo.", "limits": "There is no silicon channel, gate metal or fixed charge, and the layer was put at the interface by hand. The potentials have no explicit long-range electrostatics. PET-MAD's energies favour large dipoles more than r²SCAN's do, so it probably exaggerates differences between layers. The slab's free faces can set its gap. The melt's height is fixed by an assumed volume for each oxide, which the added thickness mostly repeats.", "note": "This is one small glass. Its step scatters from glass to glass by 0.6 to 1.2 V, depending on the layer, so only the mean of many is a prediction. A state's shares are as the DFT code divides it among the atoms, and another division would give other shares.", "zero_of_the_shifts": "The blank only adds HfO₂ to HfO₂, which should shift nothing, yet its vacuum step lies 0.26 ± 0.05 V from that of the stack with no layer, for an unknown cause. So the zero of these shifts is unsure by about that much, and those from the blank were mostly more negative than the measured ones. This layer's mean shift is negative from the blank and positive from the stack with no layer, so the calculation doesn't show which way it moves a threshold.", "threshold_shift_of_all_cells_V": {"mean": -0.236, "standard_error": 0.079, "cells": 126, "mean_from_the_stack_with_no_layer": 0.022}, "r2SCAN": {"vacuum_step_hafnia_less_silica_eV": -0.621, "slab_gap_eV": 1.496, "highest_filled_state_shares": {"O": 0.95, "Si": 0.0, "Hf": 0.05, "Mo": 0.0, "In": 0.0}, "lowest_empty_state_shares": {"O": 0.36, "Si": 0.0, "Hf": 0.04, "Mo": 0.57, "In": 0.02}, "threshold_shift_V": -1.069, "largest_force_left_eV_per_angstrom": 0.167, "dopants": {"In": {"effective_coordination_number": 4.54, "oxygen_bond_angstrom": 2.144, "share_of_its_oxygens_on_Si": 0.47, "share_of_its_oxygens_on_Hf": 0.59}, "Mo": {"effective_coordination_number": 4.13, "oxygen_bond_angstrom": 1.809, "share_of_its_oxygens_on_Si": 0.22, "share_of_its_oxygens_on_Hf": 0.61}}, "Si_O_Si_bridges": 39, "oxygens_on_one_Si": 18, "O_O_bonds": 0}, "structure_from_the_learned_potentials": {"cell_angstrom": [10.5, 10.5, 30.0], "elements": "O O O O O O O O O Si O O Si Si O Si Si Si O O O O O O O Si O O O O O Si O O O O O O O O O O Si Si Si O Si O O O Si O O O Si Si O O Si Si Si O Si O Si Si O O Si O Si Si O Hf O O O O O O O Hf Hf O O O Hf Hf O Hf O O O Hf Hf O Hf O O O Hf O O O O O O Hf O O O O Hf O O Hf O Hf Hf O O O O Hf O Hf O O O O O Hf O Hf Hf O Hf Hf O Hf O Hf O O O O O Mo O O Mo O In O In O O Mo O O In O In O O O Mo O O O", "tags": "10010001001010111010110111011000110111100011001000000010111011111011000022212112122111212112221111111212121121222111112212211211122222122122212211111111111111111111111111", "positions_angstrom": [[2.22, 2.634, 10.241], [7.977, 2.748, 6.906], [0.426, 9.484, 7.489], [0.788, 9.112, 11.822], [2.584, 2.646, 5.779], [4.185, 0.449, 6.24], [9.515, 9.741, 5.302], [1.72, 5.344, 9.982], [2.039, 4.202, 7.805], [7.746, 1.691, 8.102], [8.478, 6.357, 10.06], [6.371, 1.012, 7.645], [2.088, 1.145, 9.561], [0.568, 9.525, 5.862], [5.596, 6.055, 10.867], [5.293, 4.965, 9.729], [1.884, 4.063, 10.996], [9.56, 9.828, 8.276], [3.151, 10.421, 9.878], [1.297, 8.131, 5.365], [10.491, 6.637, 12.191], [5.097, 3.409, 10.284], [8.597, 4.931, 5.665], [7.02, 8.756, 12.346], [7.487, 2.232, 9.616], [1.863, 5.816, 19.761], [0.085, 3.268, 6.277], [8.351, 4.832, 12.307], [5.091, 8.682, 10.553], [8.351, 9.051, 7.521], [9.152, 0.88, 8.106], [5.559, 10.349, 6.898], [9.09, 0.011, 11.998], [0.445, 4.034, 11.801], [2.138, 6.81, 7.541], [0.66, 0.658, 10.194], [9.526, 9.266, 9.788], [6.47, 2.042, 12.12], [7.608, 3.762, 14.604], [9.245, 4.48, 8.249], [2.243, 1.184, 7.931], [7.773, 6.522, 7.616], [9.97, 5.095, 12.543], [1.267, 7.695, 12.426], [9.147, 3.828, 6.74], [1.614, 5.299, 5.482], [4.072, 4.203, 13.283], [8.038, 7.598, 5.279], [1.598, 0.23, 5.529], [6.657, 4.666, 8.876], [1.607, 3.85, 6.287], [4.051, 5.562, 8.799], [10.165, 6.702, 6.645], [6.602, 9.758, 5.758], [6.128, 2.164, 10.522], [1.216, 6.734, 6.206], [3.394, 4.838, 14.578], [7.556, 10.378, 19.049], [4.694, 9.933, 9.616], [2.69, 1.112, 6.362], [7.224, 4.937, 13.506], [1.284, 7.727, 14.079], [8.14, 9.71, 13.086], [2.742, 7.408, 11.934], [10.285, 10.051, 11.009], [8.066, 5.465, 8.796], [3.11, 4.432, 11.987], [9.067, 8.788, 14.032], [8.619, 6.443, 6.243], [5.19, 9.317, 8.13], [2.451, 5.576, 8.553], [8.099, 9.102, 5.909], [5.55, 3.922, 22.903], [4.081, 7.423, 24.291], [2.785, 2.176, 24.666], [4.336, 9.778, 19.884], [5.227, 9.172, 24.716], [6.874, 5.727, 21.168], [1.516, 2.116, 21.056], [8.08, 3.924, 22.713], [0.132, 2.179, 17.418], [6.667, 5.672, 23.194], [1.416, 2.176, 23.191], [1.326, 9.383, 17.993], [8.931, 5.652, 19.626], [0.798, 6.633, 16.293], [1.418, 9.174, 23.188], [5.982, 7.056, 15.595], [10.478, 2.172, 24.717], [2.701, 0.603, 20.52], [10.059, 2.313, 14.82], [2.786, 9.177, 24.663], [2.784, 5.678, 24.664], [4.08, 0.422, 24.293], [0.671, 2.693, 19.295], [8.833, 7.343, 16.484], [5.942, 3.196, 17.034], [6.61, 3.975, 18.882], [1.817, 0.499, 15.79], [9.031, 8.027, 18.784], [7.811, 7.469, 20.493], [2.831, 7.424, 22.706], [9.242, 9.071, 21.0], [5.225, 5.672, 24.716], [3.478, 6.243, 19.705], [8.035, 5.675, 24.67], [6.916, 1.715, 20.831], [7.876, 4.129, 20.359], [0.3, 3.925, 22.904], [6.547, 8.757, 16.382], [0.302, 7.425, 22.903], [10.479, 9.174, 24.716], [9.331, 7.424, 24.296], [6.259, 5.248, 16.624], [10.353, 0.379, 19.506], [4.974, 5.678, 18.263], [5.555, 1.321, 18.205], [9.989, 6.268, 17.828], [4.079, 3.922, 24.294], [8.081, 0.424, 22.712], [9.312, 2.645, 20.198], [8.037, 2.176, 24.671], [8.082, 7.423, 22.712], [8.167, 9.224, 17.342], [1.324, 5.669, 21.202], [6.668, 2.174, 23.196], [4.214, 6.82, 16.831], [6.077, 7.183, 19.282], [6.503, 9.04, 21.095], [2.83, 0.424, 22.707], [5.552, 0.424, 22.904], [9.333, 0.423, 24.295], [0.302, 0.424, 22.9], [1.416, 5.676, 23.19], [0.343, 8.889, 19.726], [5.227, 2.173, 24.721], [6.668, 9.174, 23.193], [8.707, 0.543, 20.63], [5.554, 7.423, 22.903], [9.33, 3.923, 24.298], [8.036, 9.176, 24.669], [9.887, 7.114, 14.766], [2.828, 3.924, 22.709], [10.478, 5.674, 24.718], [5.6, 1.875, 15.391], [1.796, 9.299, 21.0], [4.251, 2.569, 13.338], [5.621, 1.319, 13.682], [10.032, 5.159, 14.18], [2.122, 1.281, 18.682], [9.001, 3.24, 15.744], [1.335, 4.556, 18.853], [4.464, 8.374, 12.488], [4.272, 3.901, 17.739], [7.0, 7.542, 10.713], [5.486, 0.741, 10.115], [9.677, 10.259, 16.633], [5.688, 0.632, 19.779], [7.266, 0.34, 13.903], [7.399, 6.39, 14.231], [4.589, 7.81, 20.774], [4.446, 1.67, 20.573], [2.703, 6.618, 15.323], [4.526, 7.545, 14.338], [1.002, 7.036, 19.057], [9.503, 4.568, 16.894], [0.854, 0.447, 17.157], [4.655, 10.411, 13.326], [7.919, 2.274, 16.769], [5.65, 4.726, 13.179]]}, "structure_after_r2SCAN": {"cell_angstrom": [10.5, 10.5, 30.0], "elements": "O O O O O O O O O Si O O Si Si O Si Si Si O O O O O O O Si O O O O O Si O O O O O O O O O O Si Si Si O Si O O O Si O O O Si Si O O Si Si Si O Si O Si Si O O Si O Si Si O Hf O O O O O O O Hf Hf O O O Hf Hf O Hf O O O Hf Hf O Hf O O O Hf O O O O O O Hf O O O O Hf O O Hf O Hf Hf O O O O Hf O Hf O O O O O Hf O Hf Hf O Hf Hf O Hf O Hf O O O O O Mo O O Mo O In O In O O Mo O O In O In O O O Mo O O O", "tags": "10010001001010111010110111011000110111100011001000000010111011111011000022212112122111212112221111111212121121222111112212211211122222122122212211111111111111111111111111", "positions_angstrom": [[2.3, 2.481, 10.216], [7.977, 2.748, 6.906], [0.426, 9.484, 7.489], [0.839, 8.777, 11.641], [2.584, 2.646, 5.779], [4.185, 0.449, 6.24], [9.515, 9.741, 5.302], [1.772, 5.232, 9.998], [2.039, 4.202, 7.805], [7.746, 1.691, 8.102], [8.537, 6.348, 10.04], [6.371, 1.012, 7.645], [2.105, 1.009, 9.547], [0.568, 9.525, 5.862], [5.651, 6.198, 10.825], [5.31, 5.01, 9.75], [1.95, 3.9, 10.956], [9.56, 9.828, 8.276], [3.106, 10.233, 9.828], [1.297, 8.131, 5.365], [10.574, 6.361, 12.238], [5.163, 3.483, 10.378], [8.597, 4.931, 5.665], [7.225, 8.496, 12.348], [7.468, 2.213, 9.612], [2.162, 5.118, 19.722], [0.085, 3.268, 6.277], [8.411, 4.577, 12.109], [5.286, 8.798, 10.576], [8.351, 9.051, 7.521], [9.152, 0.88, 8.106], [5.559, 10.349, 6.898], [9.272, -0.216, 12.108], [0.488, 3.782, 11.693], [2.138, 6.81, 7.541], [0.686, 0.497, 10.191], [9.449, 9.221, 9.778], [6.527, 1.803, 12.056], [7.704, 3.376, 14.319], [9.245, 4.48, 8.249], [2.243, 1.184, 7.931], [7.773, 6.522, 7.616], [10.003, 4.809, 12.439], [1.384, 7.434, 12.343], [9.147, 3.828, 6.74], [1.614, 5.299, 5.482], [4.156, 3.896, 13.236], [8.038, 7.598, 5.279], [1.598, 0.23, 5.529], [6.657, 4.666, 8.876], [1.607, 3.85, 6.287], [4.051, 5.562, 8.799], [10.165, 6.702, 6.645], [6.602, 9.758, 5.758], [6.11, 2.15, 10.527], [1.216, 6.734, 6.206], [3.56, 4.535, 14.569], [7.848, 9.76, 19.041], [4.691, 9.937, 9.606], [2.69, 1.112, 6.362], [7.29, 4.612, 13.322], [1.434, 7.478, 13.99], [8.287, 9.456, 13.143], [2.841, 7.148, 11.805], [10.356, 9.856, 11.005], [8.066, 5.465, 8.796], [3.127, 4.232, 12.008], [9.18, 8.492, 14.089], [8.619, 6.443, 6.243], [5.19, 9.317, 8.13], [2.451, 5.576, 8.553], [8.099, 9.102, 5.909], [5.988, 3.19, 22.88], [4.519, 6.691, 24.267], [3.223, 1.444, 24.642], [4.865, 9.19, 19.811], [5.665, 8.44, 24.692], [7.311, 4.983, 21.125], [1.94, 1.357, 21.047], [8.518, 3.192, 22.69], [0.54, 1.465, 17.42], [7.105, 4.94, 23.17], [1.854, 1.444, 23.167], [1.648, 8.647, 17.916], [9.315, 4.954, 19.504], [0.96, 6.234, 16.138], [1.856, 8.442, 23.165], [6.161, 6.634, 15.525], [10.916, 1.44, 24.694], [3.151, -0.106, 20.499], [10.319, 1.949, 14.592], [3.224, 8.445, 24.64], [3.222, 4.947, 24.641], [4.518, -0.309, 24.27], [1.104, 1.952, 19.288], [8.982, 6.76, 16.384], [6.283, 2.716, 17.042], [7.252, 3.075, 18.768], [2.107, -0.183, 15.743], [9.322, 7.392, 18.718], [8.196, 6.738, 20.471], [3.268, 6.692, 22.682], [9.634, 8.351, 20.957], [5.663, 4.94, 24.692], [3.732, 5.696, 19.673], [8.473, 4.944, 24.646], [7.315, 1.057, 20.824], [8.345, 3.406, 20.309], [0.738, 3.193, 22.88], [6.778, 8.274, 16.366], [0.739, 6.693, 22.879], [10.917, 8.442, 24.692], [9.769, 6.692, 24.272], [6.506, 4.839, 16.623], [10.68, -0.369, 19.431], [5.132, 5.284, 18.146], [5.887, 0.777, 18.071], [10.2, 5.691, 17.686], [4.517, 3.19, 24.27], [8.519, -0.308, 22.688], [9.766, 1.903, 20.237], [8.475, 1.444, 24.647], [8.52, 6.691, 22.688], [8.432, 8.624, 17.329], [1.635, 5.003, 21.172], [7.106, 1.443, 23.172], [4.383, 6.431, 16.745], [6.383, 6.488, 19.271], [6.917, 8.224, 21.109], [3.268, -0.307, 22.684], [5.99, -0.307, 22.88], [9.771, -0.309, 24.271], [0.74, -0.308, 22.876], [1.854, 4.944, 23.166], [0.729, 8.173, 19.676], [5.665, 1.441, 24.697], [7.106, 8.442, 23.17], [9.084, -0.166, 20.605], [5.992, 6.691, 22.879], [9.768, 3.192, 24.274], [8.474, 8.445, 24.645], [10.046, 6.777, 14.665], [3.266, 3.193, 22.686], [10.916, 4.943, 24.695], [5.694, 1.537, 15.367], [2.234, 8.581, 20.908], [4.33, 2.278, 13.287], [5.722, 1.017, 13.648], [10.043, 4.764, 14.084], [2.501, 0.489, 18.687], [9.216, 2.922, 15.391], [1.828, 3.771, 18.878], [4.697, 7.826, 12.327], [4.669, 3.407, 17.886], [7.159, 7.704, 10.498], [5.288, 0.877, 9.972], [9.966, 9.591, 16.607], [6.049, 0.14, 19.663], [7.402, 0.1, 13.895], [7.498, 6.025, 14.108], [4.965, 7.145, 20.805], [4.824, 1.133, 20.497], [2.876, 6.35, 15.23], [4.701, 7.186, 14.25], [1.256, 6.271, 18.948], [9.875, 3.988, 16.716], [1.164, -0.254, 17.125], [4.818, 10.097, 13.288], [8.215, 1.879, 16.399], [5.709, 4.464, 12.997]]}, "run_times": ["melt and quench of 2 cells with the learned potential PET-MAD, 64 runs (170 atoms): 1,964 to 9,350 s each on 4 vCPUs (AMD EPYC, Intel Xeon).", "r²SCAN relaxation, 128 runs (170 atoms): 116 to 1,309 s each on 16 vCPUs (AMD EPYC, Intel Xeon).", "HSE06 single point, 4 runs (170 atoms): 805 to 995 s each on 16 vCPUs (Intel Xeon)."]}